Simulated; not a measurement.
{"formula": "ZrSn2Se4", "space_group": "Pbam", "property": "Seebeck coefficient against doping and temperature", "of": {"carriers": "holes"}, "method": {"name": "Boltzmann equation at a constant relaxation time, on r²SCAN's bands with spin–orbit coupling and without rVV10", "program": "The DFT code and BoltzTraP2 26.3.1", "known_error": "In our tests on 18 doped crystals with gaps under 1 eV in r²SCAN, it missed 76 measured coefficients by 24 μV/K in the median, and nine in ten by under 100. Our checks add no k-points between the lines that a note describes, so a value can occasionally be off by several times what they show, above all where many bands cross near an edge, as in a supercell."}, "notes": ["Each mass is that of one parabolic band with as many holes and the same conductivity or Seebeck coefficient. Those are of the holes alone, and count the undoped crystal's own among them.", "The values without an axis are for grains of all orientations side by side.", "While one sign of carrier conducts, the coefficient depends on how the relaxation time changes with energy, and not on its length. The second set of values has scattering in proportion to the density of states, which in doped crystals missed measurements by more, nearly always falling short, and sometimes had the wrong sign.", "The highest power factor is sought among the dopings of 10¹⁷ to 10²¹ per cm³ that give the coefficient the carriers' own sign, and leave the Fermi level within 0.5 eV of the gap.", "Doping only moves the Fermi level in the static crystal's bands, which is crude at 10²¹ per cm³. Phonon drag and polarons are left out, and whether the crystal can be so doped or so heated isn't calculated."], "caution": "Some of these results are doubtful; see the notes after them.", "structure": {"cell": {"a": 7.953, "b": 12.875, "c": 3.896}, "sites": [["Zr", "2a", 0, 0, 0], ["Sn", "4h", 0.1628, 0.3479, 0.5], ["Se", "4g", 0.1099, 0.8011, 0], ["Se", "4h", 0.2237, 0.0505, 0.5]], "relaxed_in": "r²SCAN+rVV10", "starting_structure": "a calculated one from the Alexandria database"}, "values": {"net_doping_per_cm3": [1e+18, 1e+19, 1e+20, 1e+21], "seebeck_coefficient_microvolt_per_K": {"300 K": [479, 283, 114, 35], "600 K": [541, 386, 203, 69], "900 K": [44, 354, 257, 97]}, "seebeck_coefficient_with_scattering_by_density_of_states_microvolt_per_K": {"300 K": [424, 228, 56, 27], "600 K": [498, 316, 133, 49], "900 K": [201, 334, 191, 70]}, "seebeck_coefficient_by_axis_microvolt_per_K": {"a": {"300 K": [471, 275, 99, 23], "600 K": [561, 369, 185, 54], "900 K": [465, 416, 238, 80]}, "b": {"300 K": [479, 284, 118, 26], "600 K": [574, 382, 196, 54], "900 K": [471, 424, 244, 79]}, "c": {"300 K": [495, 301, 139, 49], "600 K": [495, 416, 232, 88], "900 K": [-216, 262, 284, 115]}}, "conductivity_over_relaxation_time_1e18_per_ohm_m_s": {"300 K": [0.05, 0.49, 4.2, 25], "600 K": [0.041, 0.38, 3.5, 25], "900 K": [0.2, 0.37, 3.0, 24]}, "conductivity_over_relaxation_time_by_axis_1e18_per_ohm_m_s": {"a": {"300 K": [0.086, 0.84, 6.7, 31], "600 K": [0.061, 0.58, 5.1, 29], "900 K": [0.17, 0.49, 4.2, 27]}, "b": {"300 K": [0.026, 0.25, 2.2, 11], "600 K": [0.02, 0.19, 1.8, 11], "900 K": [0.059, 0.17, 1.5, 9.9]}, "c": {"300 K": [0.039, 0.39, 3.7, 34], "600 K": [0.04, 0.36, 3.6, 34], "900 K": [0.38, 0.46, 3.5, 34]}}, "undoped_seebeck_coefficient_microvolt_per_K": {"600 K": -22, "900 K": -34}, "undoped_seebeck_coefficient_with_scattering_by_density_of_states_microvolt_per_K": {"600 K": 308, "900 K": 146}, "undoped_seebeck_coefficient_by_axis_microvolt_per_K": {"a": {"600 K": 624, "900 K": 461}, "b": {"600 K": 630, "900 K": 466}, "c": {"600 K": -411, "900 K": -283}}, "undoped_conductivity_over_relaxation_time_1e18_per_ohm_m_s": {"600 K": 0.013, "900 K": 0.2}, "undoped_conductivity_over_relaxation_time_by_axis_1e18_per_ohm_m_s": {"a": {"600 K": 0.011, "900 K": 0.15}, "b": {"600 K": 0.0036, "900 K": 0.052}, "c": {"600 K": 0.024, "900 K": 0.4}}, "undoped_carriers_of_each_sign_per_cm3": {"600 K": 1.7e+17, "900 K": 3.1e+18}, "fermi_level_below_the_valence_band_top_eV": {"300 K": [-0.08, -0.02, 0.07, 0.26], "600 K": [-0.23, -0.11, 0.03, 0.26], "900 K": [-0.3, -0.21, -0.03, 0.24]}, "conductivity_mass_in_electron_masses": {"300 K": [0.56, 0.57, 0.67, 1.1], "600 K": [0.73, 0.74, 0.81, 1.1], "900 K": [0.88, 0.89, 0.93, 1.2]}, "seebeck_mass_in_electron_masses": {"300 K": [0.89, 0.89, 0.91, 1.2], "600 K": [1.0, 1.0, 1.1, 1.2], "900 K": [1.1, 1.1, 1.1, 1.2]}, "highest_power_factor_over_relaxation_time_1e10_W_per_m_K2_s": {"300 K": 5.8, "600 K": 16, "900 K": 26}, "doping_at_that_power_factor_per_cm3": {"300 K": 5e+19, "600 K": 3e+20, "900 K": 4e+20}, "seebeck_coefficient_at_that_power_factor_microvolt_per_K": {"300 K": 155, "600 K": 131, "900 K": 154}, "gap_of_these_bands_eV": 0.7}, "ground_state": {"method": "r²SCAN+rVV10", "program": "dft", "energy_above_hull_meV_per_atom": 38, "magnetic_order": "none"}, "notes_on_the_results": {"notes": ["The undoped crystal's own electrons and holes change the coefficient by 10 μV/K or more up to 10¹⁸ per cm³ at 600 K and up to 10¹⁹ at 900 K, and the second set's often at heavier doping and lower temperature too. Those values hang on the gap, and on giving electrons and holes the same relaxation time. r²SCAN usually makes a gap too narrow. HSE06 gives these bands a gap of 0.99 eV.", "The bands have a gap of 0.70 eV, against a gap of 0.72 eV without spin–orbit coupling.", "The sums count the calculated bands' states within 1.2 eV of the band edges, with BoltzTraP2's limit on the Fermi function's argument (fd._FD_XMAX) set to 60. For the second set, our script finds the mean squared velocity at each energy in bins of 0.005 meV, on up to eight randomly shifted k-meshes.", "BoltzTraP2 interpolated the bands from 357 k-points that symmetry leaves distinct, and misses further points near the edges by about 4 meV. The crystal's lattice planes lie up to 12.9 Å apart, so each k-point near a band edge was put on a line of 12 across the zone, at right angles to those planes. As a check, the sums were repeated with lines of half as many, and with a Fourier series that is smoother from one line to the next, each time with other random shifts. That changes the given tables of Seebeck coefficients and conductivities by 3% or less, with a coefficient's size taken as at least 86 μV/K and at most 500.", "The undoped values hang on the gap, and the coefficient above all on the assumption that electrons and holes have the same relaxation time. At 600 and 900 K the two sets disagree even in its sign, so the bands alone don't settle it. At 300 K so few carriers cross the gap that they aren't given.", "The remaining notes are on the crystal's structure and ground state.", "At its size, the gap in r²SCAN+rVV10 is typically 20 to 40% too narrow, by our tests, and can be under half the real one."]}, "run_times": {"this_property": ["r²SCAN single point, 2 runs (14 atoms): 12 s (24 k-points) and 26 s (120 k-points) on 4 vCPUs (AMD EPYC).", "r²SCAN single point with band energies (14 atoms, 60 k-points, bands at 91 k-points): 16 s on 16 vCPUs (AMD EPYC).", "r²SCAN single point with band energies (14 atoms, 60 k-points, bands at 17 k-points): 20 s on 4 vCPUs (AMD EPYC).", "r²SCAN+SOC single point with band energies, 3 runs (14 atoms, 48 k-points): from 39 s (bands at 30 k-points) to 2.8 min (bands at 111 k-points) on 16 vCPUs, summing to 5.0 min.", "r²SCAN+SOC single point with band energies (14 atoms, 48 k-points, bands at 144 k-points): 4.1 min on 16 vCPUs (Intel Xeon).", "BoltzTraP2, band interpolation and Boltzmann transport, 3 runs (14 atoms, 12 bands): from 9 s (267 irreducible k-points) to 10 s (357 irreducible k-points) on 4 vCPUs (AMD EPYC), summing to 28 s.", "Together these used 2.6 vCPU-hours."]}}